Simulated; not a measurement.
{"formula": "Hf2Zr3Rh2", "space_group": "C2/m", "property": "plasma frequency and Fermi velocity", "method": {"name": "r²SCAN", "program": "The DFT code and BoltzTraP2 26.3.1", "known_error": "In our tests on 28 metals, its plasma frequencies missed the measured ones by 13% in the median and were mostly too high, most of all in the magnets Fe and FeSn, at 1.7 and 2.6 times the measured."}, "notes": ["BoltzTraP2 interpolated the bands from 2999 irreducible k-points. The sums over the Fermi surface are at 300 K, without spin–orbit coupling. The plasma frequency is Drude's, unscreened. All electrons are taken to have one mean free path λ, which isn't calculated. Correlations that make electrons heavier are left out."], "structure": {"cell": {"a": 11.338, "b": 3.287, "c": 8.38, "beta": 113.61}, "sites": [["Hf", "4i", 0.3416, 0, 0.18], ["Zr", "2a", 0, 0, 0], ["Zr", "4i", 0.111, 0, 0.4459], ["Rh", "4i", 0.3316, 0, 0.7685]], "relaxed_in": "r²SCAN", "starting_structure": "a calculated one from the Alexandria database"}, "values": {"plasma_frequency_eV": 3.0, "rms_fermi_velocity_1e5_m_per_s": 2.45, "resistivity_times_mean_free_path_1e-16_ohm_m2": 14.9, "lowest_plasma_frequency_eV": 2.65, "highest_plasma_frequency_eV": 3.42, "resistivity_times_mean_free_path_along_best_axis_1e-16_ohm_m2": 12.1, "resistivity_times_mean_free_path_along_worst_axis_1e-16_ohm_m2": 18.2}, "ground_state": {"method": "r²SCAN", "program": "dft", "energy_above_hull_meV_per_atom": 70, "magnetic_order": "none"}, "notes_on_the_results": {"notes": ["The plasma frequency is 3.42 eV along b, 2.89 at 23° from [101] and 2.65 at 4° from [10−1], with a root mean square of 3.00. On their own k-mesh, these sums have 1.18 states per eV and atom at the Fermi level.", "The resistivity times λ is 12.1 × 10⁻¹⁶ Ω m² along b, 15.6 at 11° from [101] and 18.2 at 7° from [10−1], with a harmonic mean of 14.9."]}, "run_times": {"this_property": ["r²SCAN single point with band energies, 8 runs (7 atoms, 288 k-points): from 13 s (bands at 320 k-points) to 38 s (bands at 1,500 k-points) on 16 vCPUs, summing to 2.5 min.", "BoltzTraP2, band interpolation and Boltzmann transport, 4 runs (7 atoms, 7 bands): from 5 s (137 irreducible k-points) to 70 s (2,999 irreducible k-points) on 4 vCPUs (AMD EPYC), summing to 89 s.", "Together these used 46 vCPU-minutes."]}}